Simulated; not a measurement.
{"formula": "Ti2VRu3", "space_group": "P4/mmm", "property": "relaxed structure and formation energy", "method": {"name": "r²SCAN", "program": "dft", "known_error": "On magnetic metals in our tests, it missed measured formation enthalpies by 0.08 eV per atom and volumes by 2% on average. Its competing phases and elements may have used any of our builds. Put on one zero, their energies agreed within 0.13 meV per atom in nine of ten, but about one magnetic run in fifty ended in another state."}, "notes": ["A learned potential took the relaxation's first steps, and DFT finished it. No distortion of lower symmetry was looked for, except any that an order of spins or orbitals brings, so the crystal may be unstable against one.", "The hull is built from a list of measured and predicted phases of these elements, in the same method. Most of those were relaxed by a learned potential and then loosely by DFT, which in a few left the potential's cell as it was.", "In our tests the cohesive energies of 22 transition metals missed by 0.4 eV per atom on average, and a compound carries its elements' errors in proportion.", "The states at the Fermi level are averaged over about 0.1 eV.", "A label such as Ru1 counts that element's sites, in the structure's order.", "The formation energy is relative to ω-Ti (lower in r²SCAN than its usual form), bcc V and hcp Ru.", "Our list of phases has no other structure of this formula, so none was compared."], "caution": "Some of these results are doubtful; see the notes after them.", "structure": {"cell": {"a": 3.047, "c": 9.094}, "sites": [["Ti", "2g", 0, 0, 0.3309], ["V", "1a", 0, 0, 0], ["Ru", "1d", 0.5, 0.5, 0.5], ["Ru", "2h", 0.5, 0.5, 0.1634]], "relaxed_in": "r²SCAN", "before_relaxation": {"source": "a calculated one from the Alexandria database", "space_group": "P4/mmm", "cell": {"a": 3.048, "c": 9.223}, "sites": [["Ti", "2g", 0, 0, 0.3321], ["V", "1a", 0, 0, 0], ["Ru", "1d", 0.5, 0.5, 0.5], ["Ru", "2h", 0.5, 0.5, 0.164]]}}, "values": {"formation_energy_eV_per_atom": -0.649, "energy_above_hull_meV_per_atom": 20, "cohesive_energy_eV_per_atom": 6.14, "band_gap_eV": 0.0, "states_at_fermi_level_per_eV_per_atom": 0.38, "unenhanced_sommerfeld_coefficient_mJ_per_K2_per_mol_of_atoms": 0.89, "density_g_per_cm3": 8.85, "volume_Å3_per_atom": 14.07, "magnetic_order": "antiferromagnetic", "kind_of_order_is_decided_in_this_method": true, "net_moment_μB_per_formula_unit": 0.0, "dimensions_of_bonding": 3, "is_polar": false, "nearest_neighbours_Å": {"V–Ru": 2.62, "Ti–Ru": 2.64}, "neighbours": {"Ti": "8 Ru (4 at 2.64 and 4 at 2.65 Å), 1 V at 3.01 Å and 5 Ti (4 at 3.05 and 1 at 3.08 Å)", "V": "8 Ru at 2.62 Å, 2 Ti at 3.01 Å and 4 V at 3.05 Å", "Ru1": "8 Ti at 2.65 Å and 6 Ru (4 at 3.05 and 2 at 3.06 Å)", "Ru2": "4 V at 2.62 Å, 4 Ti at 2.64 Å and 6 Ru (1 at 2.97, 4 at 3.05 and 1 at 3.06 Å)"}, "lowest_mixture_of_other_formulas": [{"formula": "TiRu", "space_group": "Pm-3m", "share_of_atoms": 0.667, "formation_energy_eV_per_atom": -0.839, "structure_is_from": "the Materials Project"}, {"formula": "V5Ru3", "space_group": "Cmmm", "share_of_atoms": 0.167, "formation_energy_eV_per_atom": -0.367, "structure_is_from": "Alexandria"}, {"formula": "V3Ru5", "space_group": "Pbam", "share_of_atoms": 0.167, "formation_energy_eV_per_atom": -0.29, "structure_is_by_analogy": true}], "energy_above_that_mixture_meV_per_atom": 20}, "notes_on_the_results": {"notes": ["DFT often gives a metal weak moments that the real one lacks, so this one's may not be real."]}, "run_times": {"relaxation_and_ground_state": ["The learned potential PET-OMat, first guess at the structure, which DFT may not use (6 atoms): 10 s on 4 vCPUs (AMD EPYC).", "r²SCAN single point, 12 runs: from 8 s (6 atoms, 384 k-points, light settings) to 35 s (12 atoms, 192 k-points, spin-polarised, light settings) on 4 vCPUs (AMD EPYC), summing to 4.1 min.", "r²SCAN single point, 3 runs (spin-polarised): from 21 s (12 atoms, 512 k-points) to 26 s (24 atoms, 96 k-points, light settings) on 16 vCPUs (AMD EPYC), summing to 70 s.", "r²SCAN relaxation, 5 runs (spin-polarised): from 7 s (6 atoms, 432 k-points, 4 steps) to 25 s (12 atoms, 512 k-points, 3 steps) on 16 vCPUs (AMD EPYC), summing to 93 s.", "r²SCAN single point (12 atoms, 192 k-points, spin-polarised, light settings): 40 s on 4 vCPUs (AMD EPYC).", "r²SCAN single point with band energies (12 atoms, 512 k-points, bands at 221 k-points, spin-polarised): 47 s on 16 vCPUs (AMD EPYC).", "Together these used 76 vCPU-minutes."]}}